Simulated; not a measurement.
{"defect": "a dangling bond on Si, backed by two Si and one O", "passivant": "Br", "place": "0.6 Å into the Si from interface 1, the upper (001) face of Si under SiO₂", "stack": "HfO₂/SiO₂ on Si(001)", "series": ["one dangling bond's passivants (at H102, a dangling bond on Si, backed by two Si and one O) in a stack of HfO₂/SiO₂ on Si(001), by the passivant", "Br on the dangling bonds in a stack of HfO₂/SiO₂ on Si(001)", "Br, at the dangling bond that H102 leaves in a stack of HfO₂/SiO₂ on Si(001), and in stacks of the same bonding, by the channel's share of Ge"], "model": "The clean cell has 289 atoms and is 10.9 × 10.9 Å in the plane. It repeats 16 Å of Si, 6 Å of amorphous SiO₂, 10 Å of amorphous HfO₂ and 6 Å of amorphous SiO₂, with no vacuum. The cell is a periodic stack of 16 Å of Si(001), at its own r²SCAN lattice in the plane, and 10 Å of amorphous HfO₂, of about 9.5 g/cm³, with 6 Å of amorphous SiO₂ between them on each side. The channel's two faces have 24 Si–O and 4 Si–H bonds, and 2 Si–Si between their own atoms. The film has just enough oxygen to close every shell. The learned potentials NEP89 and PET-MAD melted the film and cooled it over about 160 ps, with restraints that kept the faces' chosen bonds, the layers and a small dipole, and kept it from crystallising. It was chosen from several such quenches for a clean gap and a weak field in the channel, in r²SCAN. r²SCAN made and undid 24 defects in it, to let it settle, and relaxed its atoms and its period. A real interface has many local structures, and this is only one model.", "method": "Plane-wave PAW DFT in our DFT code, with waves that fade out about a cutoff of 510 eV and end at 561, the one k-point (¼, ¼, ¼) and 0.01 eV of Gaussian smearing. The meta-GGA r²SCAN and the screened hybrid HSE06 each relaxed all the atoms, at a fixed lattice. The learned potential PET-MAD, which knows no charge, relaxed 12 starts of the bare defect and 40 with the passivant, and proposed their forms. Rough neutral single points, and then the relaxed states' orbitals, suggested which charges could be stable with the Fermi level between about -1.6 and 2.7 eV on HSE06's scale below. No charge past ±4 was tried, nor past ±2 in a cell that differs from the clean one only by an O atom or an added H. r²SCAN relaxed the likeliest forms, and any that were built by rule, with the charge +1, 0 or −1 when bare and 0 with the passivant. In each charge that the passivated one held, it also relaxed any new form among the lowest two that another learned potential found from those forms and 32 or more distortions. For the passivated defect that search had two rounds, whose starts and forms are counted together, repeats included. The second had more and other distortions, and handed up to twice as many forms to r²SCAN. HSE06 relaxed the lowest of them, and further starts. Each charge's lowest state was then solved again with a free spin and a search for lower electronic states. A charge counts only if it stays at the defect, and its periodic images are removed by this study's own solution of Komsa and Pasquarello's model for layered dielectrics. The single points are only of the charges that HSE06 holds. So small a cell can't show a shallow level. A layer's band edges are calculated apart, in the same functional on a k-mesh, and lined up by the potential at its inner atoms. They are the bulk material's, and lack a thin layer's confinement, though a monolayer's are those of the lone sheet. A crystal's have r²SCAN's shift from spin–orbit coupling, which nothing else has, and a glass's lie in the tails of its bands. No energy has vibrations or temperature.", "known_errors": "Against 10 measured activation energies of H₂'s reaction with dangling bonds and of the H's loss, with zero-point terms, HSE06 was 0.35 eV off on average (16% of their size). That missed our marks, but beat predicting no change between like cases. The others' mean misses were: HISS 0.36 eV (17%), r²SCAN 0.39 eV (18%). At the Si and Ge of a channel, its barriers counted from H₂ in the gas were on average 0.33 eV too low (21%), and its energies to free an H atom 0.48 eV too high (18%). Some of the measured barriers count from H₂ dissolved in the oxide, which could move that first error by 0.1 eV (6%) either way. Those are all in Si, SiGe, SiC or SiO₂, and no other material's, passivant's or step's energy was checked. r²SCAN's anharmonic X–H stretches were on average 2.6% from 12 measured ones, some of them on free surfaces. That failed our check, as it did no better between like cases than predicting no change. Against 10 measured levels of dangling bonds at Si and SiC under SiO₂, HSE06 was 0.58 eV off on average (28% of the gap). That failed our check, as it did no better between like cases than predicting no change. On Si its +1/0 levels were on average 0.31 eV too low (28%), and its 0/−1 levels 0.13 eV too high (12%). On SiC those of a C adatom over a second-layer C, which may not be the measured centre, were 2.01 eV too high (62%). Against 46 measured levels of main-group defects in bulk crystals, placed in the middle of such stacks' channels, HSE06 gave a value for 43, and was 0.13 eV off on average (7% of the gap). That missed our marks, but beat predicting no change between like cases. Against 24 measured levels of transition metals placed likewise, HSE06 was 0.18 eV off on average (13% of the gap). That passed our check. Against 9 measured levels in insulators, which are less surely assigned, HSE06 gave a value for 7, and was 0.54 eV off on average (8% of the insulator's calculated gap), mostly too low. That missed our marks, but beat predicting no change between like cases. Against 36 measured valence offsets at insulators, HSE06 was 0.73 eV off on average (36% of their size), mostly too low. That missed our marks, but beat predicting no change between like cases. HSE06's isotropic hyperfine couplings were a median of 22% from 9 measured ones. That missed our marks, but beat predicting no change between like cases. This stack's HSE06 barrier for holes from Si into amorphous SiO₂, as a mean over its interfaces, is 0.61 eV (14%) under the median of 4 laboratories' measurements. This stack's HSE06 barrier for holes from amorphous HfO₂ into amorphous SiO₂, as a mean over its interfaces, is 0.54 eV (53%) under the median of 2 laboratories' measurements. This stack's HSE06 barrier for electrons from the valence edge of Si into amorphous SiO₂, as a mean over its interfaces, is 0.63 eV (15%) under the median of 2 laboratories' measurements. A 4×4 k-mesh moved r²SCAN's formation energies of seven defects by up to 0.03 eV (about 1%) in a stack on Si that is 12 Å wide, and a Si vacancy's by 0.18 eV (about 5%) in one of 11 Å. The search for forms had one round unless the method says two, and it can miss a lower one, above all in a glass. After one round, a harder search put some charge over 0.1 eV lower in r²SCAN in 18 of 70 random defects, by 0.55 eV on average (19% of those formation energies) and up to 1.3. After two, a third round did so in 8 of 50 others, by 0.47 eV on average (23% of those formation energies) and up to 1.0. A state with fewer than two unpaired electrons had our DFT code's light search for lower electronic states, and its standard one lowered none of 180 such states. In 139 defects, VASP's r²SCAN levels on the same structures differed by 0.02 eV on average (0.8% of the first layer's HSE06 gap). In 73 cases drawn at random, a wider search from another seed found a passivated form over 0.1 eV lower in r²SCAN for 21, by up to 3.44 eV (74% of its binding energy). In 69 cases, VASP's r²SCAN binding energy on the same structures differed by 0.03 eV on average (0.5%).", "notes": ["The stack was built round an H atom at this site, so a larger passivant may have less room than one that was there as the insulator grew.", "In each charge the search preferred forms in which the passivant stays as a cap on that atom. One with other bonds can be lower.", "Bare: At a level outside the gap of Si, one of the two charges would in time give its carrier to those bands. It stays at the defect here, since this thin cell's gap is wider or its own atoms hold it.", "With the passivant: No other charge was run, as no form had an orbital at the defect that could take one in that range. This cell can't show a shallow level."], "conventions": "Edges, levels and orbitals count from each functional's own valence edge of Si, where that layer comes nearest to the bare defect. A built-in field makes that edge vary with depth, which moves any energy that changes the charge. A binding energy is what it takes to remove the passivant, and a reaction energy is negative where passivation gives energy off. An energy at an edge or at mid-gap has the Fermi level there in Si, and each defect in its lowest held charge. Atoms keep their numbers in the clean stack, added ones follow those, and z runs across the layers. Each near atom is at its periodic image nearest the defect, so a bond may cross the cell's edge. An IAO charge is an atom's charge in our DFT code's intrinsic atomic orbitals.", "band_edges_eV": {"HSE06": {"Si": {"valence": 0.0, "conduction": 1.13}, "amorphous SiO₂": {"valence": -3.96, "conduction": 3.52}, "amorphous HfO₂": {"valence": -3.2, "conduction": 2.36}}, "HISS": {"Si": {"valence": 0.0, "conduction": 1.41}, "amorphous SiO₂": {"valence": -4.45, "conduction": 4.1}, "amorphous HfO₂": {"valence": -3.63, "conduction": 2.73}}, "TASK": {"Si": {"valence": 0.0, "conduction": 1.0}, "amorphous SiO₂": {"valence": -3.73, "conduction": 4.77}, "amorphous HfO₂": {"valence": -2.93, "conduction": 2.39}}, "r²SCAN": {"Si": {"valence": 0.0, "conduction": 0.76}, "amorphous SiO₂": {"valence": -3.36, "conduction": 3.0}, "amorphous HfO₂": {"valence": -2.68, "conduction": 1.77}}, "G₀W₀ from HSE06, in the bulk crystal, on HSE06's scale, with no like correction to the defect's levels": {"known_error": "G₀W₀'s edges aren't shown to be better than the hybrids'. It has no vertex terms or vibrations, its gap of Si is 1.41 eV, or 26% over the 1.12 measured at room temperature, and a start from r²SCAN made seven crystals' gaps 6 to 15% narrower.", "Si": {"valence": -0.55, "conduction": 0.86}}}, "binding_energy_eV": {"against a free Br atom": {"with both in charge 0": {"HSE06": 2.99, "HISS": 3.06, "r²SCAN": 3.17}, "at the valence edge": {"HSE06": 2.58, "HISS": 2.56, "r²SCAN": 3.06}, "at mid-gap": {"HSE06": 2.99, "HISS": 3.06, "r²SCAN": 3.17}, "at the conduction edge": {"HSE06": 2.99, "HISS": 3.06, "r²SCAN": 3.17}}}, "reaction_energy_at_mid-gap_eV": {"exchanging atoms with Br₂ molecules": {"HSE06": -1.85, "HISS": -2.0, "r²SCAN": -2.02}, "from HBr, giving off 1/2 H₂": {"HSE06": -1.3, "HISS": -1.44, "r²SCAN": -1.49}}, "effect on the gap of Si": {"bare, it has a deep level in the gap; with the passivant, it is neutral across the gap": ["HSE06", "HISS", "r²SCAN"]}, "lowest_held_charges_as_the_Fermi_level_rises_through_that_gap": {"bare": {"HSE06": ["+1", "0"], "HISS": ["+1", "0"], "TASK": ["+1", "0"], "r²SCAN": ["+1", "0"]}, "passivated": {"HSE06": ["0"], "HISS": ["0"], "r²SCAN": ["0"]}}, "charge_transition_levels_eV": {"bare": {"+1/0": {"HSE06": 0.4, "HISS": 0.5, "TASK": 0.17, "r²SCAN": 0.11}, "0/−1": {"HSE06": 1.35, "HISS": 1.69, "TASK": 1.27, "r²SCAN": 1.07}}, "passivated": "No deep level was found."}, "agreement_of_the_functionals": {"spread_of_the_binding_energy_at_mid-gap": "0.18 eV, or 6% of HSE06's binding energy", "all_give_the_reaction_with_the_elements_one_sign": true, "all_give_one_effect_on_the_gap": true}, "bare_at_mid-gap_in_HSE06": [{"charge": "0", "net_spin_moment_mu_B": 1, "atoms": [{"atom": "Si91", "bonds_angstrom": {"O97": 1.659, "Si81": 2.315, "Si88": 2.324}, "bond_angles_degrees": [107.5, 107.9, 112.8], "iao_charge": 0.52, "iao_charge_in_the_clean_stack": 0.67}], "largest_move_of_a_host_atom_angstrom": {"within 5 Å": 0.06, "beyond": 0.03}, "hirshfeld_spins": {"Si91": 0.55}, "hyperfine_couplings_MHz": [{"atom": "Si91", "isotope": "Si-29", "isotropic": -464.3, "principal_values": [-597.8, -399.1, -396.1]}, {"atom": "Si81", "isotope": "Si-29", "isotropic": -28.8, "principal_values": [-41.5, -23.4, -21.6]}, {"atom": "Si88", "isotope": "Si-29", "isotropic": -28.7, "principal_values": [-41.3, -23.4, -21.5]}, {"atom": "O97", "isotope": "O-17", "isotropic": -25.5, "principal_values": [-38.6, -19.2, -18.5]}], "localised_orbitals": [{"eV": 0.03, "spin": "up", "filling": 1.0, "share_on_the_near_atoms": 0.78, "largest_shares": {"Si91": 0.4, "Si81": 0.08, "Si88": 0.08}}], "included_correction_for_periodic_images_eV": 0.0}], "passivated_in_HSE06": [{"charge": "0", "net_spin_moment_mu_B": 0, "atoms": [{"atom": "Br290", "bonds_angstrom": {"Si91": 2.243}, "iao_charge": -0.2}, {"atom": "Si91", "bonds_angstrom": {"O97": 1.649, "Br290": 2.243, "Si81": 2.289, "Si88": 2.309}, "bond_angles_degrees": [95.7, 103.6, 108.9, 111.0, 118.5, 118.9], "iao_charge": 0.76, "iao_charge_in_the_clean_stack": 0.67}], "new_bonds_angstrom": {"Si91–Br290": 2.24}, "largest_move_of_a_host_atom_angstrom": {"within 5 Å": 0.22, "beyond": 0.09}, "included_correction_for_periodic_images_eV": 0.0, "near_atoms_angstrom": {"Si91": [-0.76, -0.55, -0.62], "Br290": [0.76, 0.55, 0.62], "O97": [-1.8, -1.58, 0.13], "Si81": [0.77, -1.7, -1.88], "Si88": [-1.97, 1.15, -1.62], "O129": [-1.62, 0.26, 2.53], "O272": [0.26, -1.74, 2.62], "O101": [2.26, -2.38, 0.91], "Si217": [-1.17, -1.17, 3.17], "Si175": [-1.85, 1.86, 2.7], "O205": [-0.42, 2.62, 2.73], "Si119": [1.8, -2.29, 2.46], "O103": [1.81, 3.2, 1.25], "Si84": [3.47, 1.27, -1.43], "Si94": [-2.94, -2.7, -0.32], "Si92": [2.53, 3.17, -0.26], "Si275": [0.52, 3.76, 2.07], "Si73": [-0.61, -3.07, -3.12], "Si80": [-3.35, -0.23, -2.96]}}], "run_times": ["r²SCAN relaxation in our DFT code, 11 runs (288 to 289 atoms): 144 to 383 s each on 16 vCPUs (AMD EPYC).", "search of the defect's forms with the learned potential PET-MAD, 3 runs (288 to 289 atoms): 194 to 442 s each on 16 vCPUs (AMD EPYC).", "r²SCAN single point with a search for lower states in our DFT code, 2 runs (289 atoms): 182 to 184 s each on 32 vCPUs (AMD EPYC).", "r²SCAN rough single points on the proposed forms in our DFT code, 3 runs (288 to 289 atoms): 39 to 127 s each on 16 vCPUs (AMD EPYC).", "r²SCAN single point with a search for lower states in our DFT code, 3 runs (288 atoms): 22 to 35 s each on one H200.", "HSE06 relaxation in our DFT code, 2 runs (289 atoms): 337 to 481 s each on 32 vCPUs (AMD EPYC).", "HSE06 single point with a search for lower states in our DFT code (289 atoms): 74 s on one H100.", "HSE06 relaxation in our DFT code, 2 runs (288 atoms): 25 to 31 s each on one H200.", "HSE06 relaxation in our DFT code (288 atoms): 44 s on one H100.", "HSE06 single point with a search for lower states in our DFT code, 4 runs (288 to 289 atoms): 68 to 74 s each on one H200.", "HISS single point with a search for lower states in our DFT code, 5 runs (288 to 289 atoms): 100 to 115 s each on one H200.", "TASK single point with a search for lower states in our DFT code, 2 runs (288 atoms): 18 to 39 s each on one H200.", "TASK single point with a search for lower states in our DFT code (289 atoms): 215 s on 32 vCPUs (AMD EPYC).", "TASK single point with a search for lower states in our DFT code (288 atoms): 37 s on one H100.", "relaxations with a learned potential, and not DFT, 2 runs (289 atoms): 7 to 12 s each on one shared H100."]}